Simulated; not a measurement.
{"fragment": "NO", "formula": "NO", "covered_by": "N(CH3)2*, 5 in the cell, or 4.5 a nm²", "face": "Mo(110)", "about": "Part of a network of reactions for the thermal atomic layer deposition of Mo on itself. The slab was cut from the crystal at rev-vdW-DF2's lattice (a = 3.149 Å), and is 6.7 Å thick, with its lowest 50% of atoms held. In rev-vdW-DF2's tests of this slab with Cl, CO and an adatom, a finer k-mesh than the energies' moved an energy of adsorption by up to 0.03 eV (1.5%), a wider cell (where the site was the same) by 0.02 eV (0.8%), and more held layers by 0.02 eV (0.9%), where the percentages are of those energies' mean size. ", "method": "Plane-wave PAW DFT in our DFT code. rev-vdW-DF2 made the structures and vibrations, from starts that learned potentials proposed, and r²SCAN+rVV10, optB88-vdW and RPBE are single points on those structures. optB88-vdW is close kin to rev-vdW-DF2, so their agreement shows little. RPBE has no dispersion, so it binds large fragments too weakly, to the slab and to each other. A star marks what is adsorbed. Energies are electronic, with no zero-point energy unless they say so. PET-MAD ran with D3 dispersion. The slab is Mo64, with its lowest 32 atoms held, in a cell of 1.12 nm² by 22.5 Å, with a dipole correction. Its k-mesh is 2×2 shifted for structures and 3×3 for energies, which are extrapolated from a Gaussian smearing of 0.2 eV. Each energy had a search for lower electronic states. rev-vdW-DF2's also tested for a magnet, and the other methods have spin only where it found one. In a bond or a structure the slab's atoms are marked (s) and the layer's (l), and z is from the slab's highest atom under the layer alone. Atoms count as bonded within 1.22 times the sum of their covalent radii plus 0.1 Å, and hollows of different stacking aren't told apart. Wavenumbers are with the slab held still, so by the reduced mass the stretch of a bond to one of its atoms is too low, by up to about half where that atom is much the lighter. The layer is held still too, so the stretch of a heavy atom's bond to one of its light atoms can be several times too low. The layer's copies are spectators, and whatever the equation names is added to them. Every structure has that same count, which stay whole on the slab but are arranged anew, and its energy is taken against the layer alone, as its own search arranged it, which needn't be the lowest way. What is added can squeeze the spectators into the rest of a small cell, which can cost more than on a wide face at this coverage. Only a metal atom that is added, bare or in a complex, may bond to spectators, and not if one of its ligands is their like. Any other bond to one counts as another species, and so as another step. Whether such a layer would form, or last at a process's temperature, isn't tested here.", "the_layer_alone_in_rev-vdW-DF2": {"copies_by_their_bonds": {"N to 2 Mo": 3, "H to 1 Mo; N to 2 Mo": 2}}, "known_errors": ["Against 9 binding energies of H, O and small molecules on Ru, Rh and Ir, derived from measurements, the mean absolute error was 0.33 eV (29% of the mean size) in rev-vdW-DF2, 0.49 (43%) in r²SCAN+rVV10, 0.33 (29%) in optB88-vdW and 0.29 (25%) in RPBE. In rev-vdW-DF2, all of them were too strong. RPBE's error is mostly that of NH₃ and two alkanes, which it binds too weakly or not at all. In rev-vdW-DF2, 7 differences between them of over 0.2 eV (0.61 on average) were 25% off, and 100% had the right sign. So rev-vdW-DF2 missed our pass mark (0.2 eV and 25%, with differences under 50% off and 85% right in sign). Trends between faces are barely tested. No measured case had a halogen, a precursor or a large ligand, or was on Mo or a compound.", "That check is of clean faces. Among spectators only two values were checked, water's binding among O on Ru and CO's barrier to burning among O on Rh (with 0.44 of a layer, against the measured 0.5), and the mean absolute error was 0.18 eV (20% of the mean size) in rev-vdW-DF2, 0.33 (37%) in r²SCAN+rVV10, 0.18 (21%) in optB88-vdW and 0.27 (30%) in RPBE. These are too few for a pass.", "A lower arrangement may exist. A fragment that is no step's reactant has seldom had such a start.", "Of 161 random states and tops on covered faces, a search twice as long from another seed found one lower by over 0.1 eV for 29 (18%), by 1.12 eV at most, and only a higher one for 25. It found one for 1 of the 2 that had none.", "In 14 random cases with no spin in the narrower cells, VASP's r²SCAN+rVV10 gave the saddles' heights over their two ends within 0.008 eV of this program's on average (1.0% of their mean size), and 0.04 eV at worst."], "search": "The learned potential PET-MAD relaxed 72 starts, and then 32 changes to the lowest. Some were set aside, as it broke up (1 start). Another learned potential relaxed the lowest again. DFT relaxed 5 of the proposed structures.", "reaction": "NO(g) → NO*", "its_energy_eV": {"covered": {"rev-vdW-DF2": -3.48, "r²SCAN+rVV10": -3.69, "optB88-vdW": -3.44, "RPBE": -2.37, "range": "1.32 eV, 41% of their mean size (0.25 eV without RPBE)", "signs": "agree"}, "clean": {"rev-vdW-DF2": -3.82, "r²SCAN+rVV10": -3.96, "optB88-vdW": -3.8, "RPBE": -2.97}}, "rise_from_the_clean_face_eV": {"rev-vdW-DF2": 0.34, "r²SCAN+rVV10": 0.27, "optB88-vdW": 0.36, "RPBE": 0.6, "range": "0.33 eV, 84% of their mean size (0.09 eV without RPBE)", "signs": "agree"}, "in_rev-vdW-DF2": {"bonded": "N to 3 Mo; O to 2 Mo", "bonded_on_the_clean_face": "N to 3 Mo; O to 2 Mo", "bonds_to_the_slab_Å": {"N1–Mo(s)": [2.0, 2.1, 2.12], "O2–Mo(s)": [2.1, 2.33]}, "own_bonds_Å": {"N1–O2": 1.43}, "bader_charge_e": -1.41, "bader_charges_e": {"N1": -0.72, "O2": -0.69}, "work_function_eV": {"the_layer_alone": 3.08, "with_it": 3.19}, "wavenumbers_cm-1": "207 299 361 441 545 818", "to_the_nearest_spectators_Å": ["O2–C(l) 2.77", "N1–C(l) 3.05", "N1–C(l) 3.06"], "structure_Å": "N1 0.00 0.00 0.86; O2 -0.40 1.23 1.47; Mo(s) -1.26 -0.89 -0.40; Mo(s) 1.57 -0.96 -0.15; Mo(s) 0.66 1.64 -0.31; Mo(s) -2.05 1.80 -0.07; C(l) -1.16 3.77 2.29; C(l) -1.57 -2.11 2.41; C(l) 2.38 -0.41 2.74"}, "run_times": ["a search for a fragment's layers with the learned potential PET-MAD (136 atoms): 2,316 s on 16 vCPUs (AMD EPYC).", "anneals by molecular dynamics, and relaxations with a learned potential, and not DFT (109 atoms): 113 s on one shared H100.", "relaxations with a learned potential, and not DFT, 2 runs (109 to 111 atoms): 2 s each on one shared H100.", "rev-vdW-DF2 relaxation of a slab in our DFT code, 10 runs (109 to 111 atoms): 74 to 279 s each on 16 vCPUs (AMD EPYC, Intel Xeon).", "rev-vdW-DF2 single point on a slab in our DFT code, with a search for lower electronic states, 4 runs (109 to 111 atoms): 26 to 974 s each on 16 vCPUs (AMD EPYC, Intel Xeon).", "a search for a fragment's poses with the learned potential PET-MAD (66 atoms): 90 s on 16 vCPUs (AMD EPYC).", "a search for a fragment's poses among spectators with the learned potential PET-MAD (111 atoms): 1,028 s on 16 vCPUs (Intel Xeon).", "r²SCAN+rVV10 single point on a slab in our DFT code, with a search for lower electronic states, 2 runs (109 to 111 atoms): 159 to 276 s each on 16 vCPUs (AMD EPYC, Intel Xeon).", "optB88-vdW single point on a slab in our DFT code, with a search for lower electronic states, 2 runs (109 to 111 atoms): 46 to 84 s each on 16 vCPUs (AMD EPYC, Intel Xeon).", "RPBE single point on a slab in our DFT code, with a search for lower electronic states, 2 runs (109 to 111 atoms): 58 to 82 s each on 16 vCPUs (AMD EPYC, Intel Xeon).", "rev-vdW-DF2 force constants of an adsorbate by finite differences in our DFT code (111 atoms): 196 s on 16 vCPUs (AMD EPYC)."]}